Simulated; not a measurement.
{"formula": "Na2CeThTe4", "space_group": "P2/m", "property": "magnetic ground state among collinear orders", "method": {"name": "r²SCAN+rVV10", "program": "dft", "known_error": "On compounds of Ce, Yb and the actinides in our tests, it told rightly whether a magnet has a net moment or is an antiferromagnet in 29 of 41, and gave moments to 30 of 43 that have no magnetic order. Its competing phases and elements may have used any of our builds. Put on one zero, their energies agreed within 0.13 meV per atom in nine of ten, but about one magnetic run in fifty ended in another state."}, "notes": ["The moments are spins alone, and a site's is that within a sphere whose radius is about 0.4 of its atom's shortest bond.", "The values with spin–orbit coupling rest on a further run, with no atom moved and the spins started along c. All the others leave it out. A small change in Ce's spin doesn't show that the coupling matters little.", "The polarisation is averaged over about 0.1 eV.", "r²SCAN leaves the 4f electron of trivalent Ce at the Fermi level, which can make an insulator a metal. A partly filled 4f shell has several states in r²SCAN, and a calculation can end in one that is up to 0.1 eV per atom above the lowest.", "r²SCAN+rVV10 can give a metal moments that are too large, or that the real one lacks, and can choose the wrong order.", "The moment on Ce is the spin alone, without the orbital moment, which opposes the spin and is usually larger."], "caution": "Some of these results are doubtful; see the notes after them.", "structure": {"cell": {"a": 7.804, "b": 4.464, "c": 7.927, "beta": 108.81}, "sites": [["Na", "1a", 0, 0, 0], ["Na", "1e", 0.5, 0.5, 0], ["Ce", "1f", 0, 0.5, 0.5], ["Th", "1g", 0.5, 0, 0.5], ["Te", "2m", 0.2543, 0, 0.7476], ["Te", "2n", 0.2543, 0.5, 0.2524]], "relaxed_in": "r²SCAN+rVV10", "starting_structure": "a calculated one from the Alexandria database"}, "values": {"magnetic_order": "ferromagnetic", "kind_of_order_is_decided_in_this_method": false, "net_moment_μB_per_formula_unit": 1.44, "magnetisation_T": 0.064, "site_moments_μB": {"Ce": 1.14, "Th": 0.08}, "spin_polarisation_at_fermi_level_percent": 51, "with_spin_orbit": {"sizes_of_spin_moments_μB": {"Ce": 1.15, "Th": 0.16}, "net_spin_moment_μB_per_formula_unit": 1.69}, "without_it_on_the_same_k_points": {"sizes_of_spin_moments_μB": {"Ce": 1.15, "Th": 0.12}, "net_spin_moment_μB_per_formula_unit": 1.56}, "list_of_orders": [{"order": "spins opposed in all of the Ce–Ce pairs at 4.46 Å, none at 7.80 Å and none at 7.93 Å", "energy_meV_per_magnetic_atom": -30}, {"order": "spins opposed in all of the Ce–Ce pairs at 4.46 Å, all at 7.80 Å and all at 7.93 Å", "energy_meV_per_magnetic_atom": -12.3}, {"order": "spins opposed in none of the Ce–Ce pairs at 4.46 Å, all at 7.80 Å and all at 7.93 Å", "energy_meV_per_magnetic_atom": -11.7}, {"order": "spins opposed in all of the Ce–Ce pairs at 4.46 Å, all at 7.80 Å and none at 7.93 Å", "energy_meV_per_magnetic_atom": -10.8}, {"order": "parallel spins", "energy_meV_per_magnetic_atom": 0}]}, "ground_state": {"method": "r²SCAN+rVV10", "program": "dft", "energy_above_hull_meV_per_atom": 26}, "notes_on_the_results": {"notes": ["By their coarse meshes of k-points, the list's energies can be several meV off.", "The magnetic order is undecided, since the states that were compared may fill their orbitals differently. The values are for the one that ends lowest.", "This is the lowest state found from nine collinear starts. The list's distances and energies, per Ce, are from rougher runs with fewer k-points, on the structure relaxed from parallel spins. With the full k-points, and relaxed only where that promised a gain, the best other state lies 9.8 meV per Ce higher. The list leaves out further states, from −7.7 up.", "The rougher runs and the final ones disagree by far more than their k-points explain, so they probably reached different fillings of the orbitals. So the differences from parallel spins in the list aren't couplings of the spins, and the order is in doubt."]}}